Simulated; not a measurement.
{"formula": "Mn3Sb5O9I3", "space_group": "P-1", "property": "magnetic ground state among collinear orders", "method": {"name": "r²SCAN+U+rVV10 (U = 1.7 eV on Mn)", "program": "dft", "known_error": "On oxides and halides with a U in our tests, it told rightly whether a magnet has a net moment or is an antiferromagnet in 158 of 184, missed measured ordered moments by 0.3 μB on average, and gave an order to 10 of 11 that really have none. Its competing phases and elements may have used any of our builds. Put on one zero, their energies agreed within 0.13 meV per atom in nine of ten, but about one magnetic run in fifty ended in another state."}, "notes": ["The moments are spins alone, and a site's is that within a sphere whose radius is about 0.4 of its atom's shortest bond.", "A label such as Mn1 counts that element's sites, in the structure's order.", "The values with spin–orbit coupling rest on a further run, with no atom moved and the spins started along c. All the others leave it out.", "In our tests on oxides, the gap in r²SCAN with a U missed measured ones by 0.5 eV on average, and was about as often too wide as too narrow."], "caution": "Some of these results are doubtful; see the notes after them.", "values": {"magnetic_order": "antiferromagnetic", "kind_of_order_is_decided_in_this_method": true, "net_moment_μB_per_formula_unit": 0.0, "site_moments_μB": {"Mn1": [4.15, -4.15], "Mn2": [4.02, -4.02], "Mn3": [4.11, -4.11]}, "with_spin_orbit": {"sizes_of_spin_moments_μB": {"Mn": {"from": 4.02, "to": 4.15}}}, "without_it_on_the_same_k_points": {"sizes_of_spin_moments_μB": {"Mn": {"from": 4.02, "to": 4.15}}}, "list_of_orders": [{"order": "spins opposed in all of the Mn1–Mn1 pairs at 3.18 Å, none of the Mn3–Mn3 pairs at 3.51 Å, none of the Mn2–Mn2 pairs at 4.63 Å and all of the Mn3–Mn3 pairs at 6.59 Å", "energy_meV_per_magnetic_atom": -6.1}, {"order": "spins opposed in all of the Mn1–Mn1 pairs at 3.18 Å, none of the Mn3–Mn3 pairs at 3.51 Å, all of the Mn2–Mn2 pairs at 4.63 Å and none of the Mn3–Mn3 pairs at 6.59 Å", "energy_meV_per_magnetic_atom": -6.1}, {"order": "spins opposed in all of the Mn1–Mn1 pairs at 3.18 Å, none of the Mn3–Mn3 pairs at 3.51 Å, none of the Mn2–Mn2 pairs at 4.63 Å and none of the Mn3–Mn3 pairs at 6.59 Å", "energy_meV_per_magnetic_atom": -6.1}, {"order": "the ground state's order (spins opposed in all of the Mn1–Mn1 pairs at 3.18 Å, all of the Mn3–Mn3 pairs at 3.51 Å, all of the Mn2–Mn2 pairs at 4.63 Å and all of the Mn3–Mn3 pairs at 6.59 Å)", "energy_meV_per_magnetic_atom": -5.8}, {"order": "parallel spins", "energy_meV_per_magnetic_atom": 0}]}, "structure": {"cell": {"a": 8.167, "b": 8.793, "c": 12.284, "alpha": 77.63, "beta": 84.8, "gamma": 69.67}, "sites": [["Mn", "2i", 0.0212, 0.4716, 0.1297], ["Mn", "2i", 0.2931, 0.5105, 0.6451], ["Mn", "2i", 0.3914, 0.4058, 0.9347], ["Sb", "2i", 0.1214, 0.3127, 0.4985], ["Sb", "2i", 0.1833, 0.7765, 0.98], ["Sb", "2i", 0.215, 0.1686, 0.7991], ["Sb", "2i", 0.2409, 0.6644, 0.2584], ["Sb", "2i", 0.4709, 0.2818, 0.2476], ["O", "2i", 0.0257, 0.7601, 0.135], ["O", "2i", 0.0808, 0.2668, 0.6593], ["O", "2i", 0.1387, 0.5328, 0.5132], ["O", "2i", 0.1465, 0.565, 0.9804], ["O", "2i", 0.2188, 0.4469, 0.2357], ["O", "2i", 0.2308, 0.3869, 0.8043], ["O", "2i", 0.351, 0.7021, 0.1056], ["O", "2i", 0.4371, 0.6476, 0.9045], ["O", "2i", 0.4926, 0.4758, 0.2954], ["I", "2i", 0.0932, 0.8378, 0.6813], ["I", "2i", 0.2846, 0.1302, 0.0807], ["I", "2i", 0.4821, 0.8055, 0.4251]], "relaxed_in": "r²SCAN+U+rVV10 (U = 1.7 eV on Mn)", "starting_structure": "a calculated one from the Materials Project"}, "ground_state": {"method": "r²SCAN+U+rVV10", "program": "dft", "energy_above_hull_meV_per_atom": 0}, "notes_on_the_results": {"notes": ["By their coarse meshes of k-points, the list's energies can be several meV off.", "Spins are opposed in all of the Mn1–Mn1 pairs at 3.15 Å and in none of the Mn1–Mn3 pairs at 3.28 Å. The spins form alternating (012) layers, 2.5 to 2.8 Å apart.", "No state is clearly lower than this one, of those found from 41 collinear starts. The list's distances and energies, per Mn, are from rougher runs with fewer k-points, on the structure relaxed from parallel spins. With the two compared states relaxed and with the full k-points, this state lies 6.3 meV per Mn below parallel spins. The list leaves out further states, from −6.0 up."]}}